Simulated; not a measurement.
{"formula": "Pd13Ga2", "space_group": "P-1", "property": "plasma frequency and Fermi velocity", "method": {"name": "r²SCAN", "program": "The DFT code and BoltzTraP2 26.3.1", "known_error": "In our tests on 28 metals, its plasma frequencies missed the measured ones by 13% in the median and were mostly too high, most of all in the magnets Fe and FeSn, at 1.7 and 2.6 times the measured."}, "notes": ["The sums over the Fermi surface are at 300 K, without spin–orbit coupling. The plasma frequency is Drude's, unscreened. All electrons are taken to have one mean free path λ, which isn't calculated. Correlations that make electrons heavier are left out."], "caution": "Some of these results are doubtful; see the notes after them.", "values": {"plasma_frequency_eV": 3.56, "rms_fermi_velocity_1e5_m_per_s": 2.45, "resistivity_times_mean_free_path_1e-16_ohm_m2": 11.8, "lowest_plasma_frequency_eV": 3.08, "highest_plasma_frequency_eV": 4.01, "resistivity_times_mean_free_path_along_best_axis_1e-16_ohm_m2": 9.98, "resistivity_times_mean_free_path_along_worst_axis_1e-16_ohm_m2": 15.2}, "structure": {"cell": {"a": 4.838, "b": 6.309, "c": 7.948, "alpha": 71.45, "beta": 75.17, "gamma": 81.97}, "sites": [["Pd", "1a", 0, 0, 0], ["Pd", "2i", 0.0558, 0.4064, 0.7215], ["Pd", "2i", 0.2099, 0.1881, 0.2158], ["Pd", "2i", 0.2589, 0.6001, 0.9372], ["Pd", "2i", 0.2976, 0.0013, 0.6549], ["Pd", "2i", 0.4223, 0.3954, 0.3975], ["Pd", "2i", 0.4746, 0.801, 0.1386], ["Ga", "2i", 0.1501, 0.7853, 0.46]], "relaxed_in": "r²SCAN", "starting_structure": "a calculated one from the Alexandria database"}, "ground_state": {"method": "r²SCAN", "program": "dft", "energy_above_hull_meV_per_atom": 24, "magnetic_order": "none"}, "notes_on_the_results": {"notes": ["The plasma frequency is 4.01 eV at 7° from [10−1], 3.54 at 5° from the normal to the ac plane and 3.08 at 23° from [101], with a root mean square of 3.56. On their own k-mesh, these sums have 1.20 states per eV and atom at the Fermi level.", "The resistivity times λ is 9.98 × 10⁻¹⁶ Ω m² at 9° from [10−1], 11.2 at 13° from the normal to the ac plane and 15.2 at 25° from [101], with a harmonic mean of 11.8.", "These figures aren't quite converged: between the two densest k-meshes that were used, the lowest, the middle and the highest plasma frequency differ by 0.15, 0.16 and 0.14 eV, and their root mean square by 4%.", "A check of the slopes at some points suggests that the interpolation makes the plasma frequency about 3% too low."]}, "run_times": {"this_property": ["r²SCAN single point with band energies, 34 runs (15 atoms, 240 k-points): from 27 s (bands at 453 k-points) to 80 s (bands at 577 k-points) on 16 vCPUs, summing to 25 min.", "BoltzTraP2, band interpolation and Boltzmann transport, 3 runs (15 atoms, 13 bands): from 7 s (176 irreducible k-points) to 13 s (1,359 irreducible k-points) on 4 vCPUs (AMD EPYC), summing to 30 s.", "BoltzTraP2, band interpolation and Boltzmann transport, 2 runs (15 atoms, 13 bands): 52 s (4,036 irreducible k-points) and 7.2 min (11,156 irreducible k-points) on 32 vCPUs (AMD EPYC).", "Together these used 11 vCPU-hours."]}}